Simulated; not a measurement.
{"formula": "BaSnO3", "space_group": "Pm-3m", "property": "sound speeds, the Debye temperature, and rough estimates of the thermal conductivity", "method": {"name": "Christoffel's equation for sound, starting from the crystal as relaxed in rVV10", "program": "VASP 6.6.1", "run_in": "rVV10", "by_quantity": ["Debye temperature, longitudinal speed of sound, transverse speed of sound: rVV10, from the elastic constants"], "in_general": "The elastic constants, from strained cells in the ground state's own method, give the speeds and the Debye temperature. Cahill's model gives the conductivity of a glass, and Slack's formula a rough one for the crystal, with no scattering calculated and the anharmonicity guessed from Poisson's ratio. In our test on 51 measured crystals, with r²SCAN's elastic constants, Slack's was typically off by a factor of 2.6, either way. The ground state's own program gives the stresses. Our own scripts fit the elastic constants to them, and apply the published formulas."}, "structure": {"cell": {"a": 4.191}, "sites": [["Ba", "1a", 0, 0, 0], ["Sn", "1b", 0.5, 0.5, 0.5], ["O", "3c", 0, 0.5, 0.5]], "relaxed_in": "rVV10", "starting_structure": "a measured one from the Crystallography Open Database"}, "values": {"longitudinal_sound_speed_of_a_polycrystal_in_km/s": 6.1, "shear_sound_speed_of_a_polycrystal_in_km/s": 3.61, "Debye_mean_of_the_sound_speeds_in_km/s": 4.0, "highest_sound_speed_in_any_direction_in_km/s": 6.11, "lowest_sound_speed_in_any_direction_in_km/s": 3.6, "acoustic_impedance_of_a_polycrystal_in_MRayl": 41.9, "Debye_temperature_from_the_elastic_constants_in_K": 486, "least_lattice_thermal_conductivity_at_300_K_by_Cahill's_model_in_W/(m_K)": 1.06, "lattice_thermal_conductivity_at_300_K_by_Slack's_formula_in_W/(m_K)": 32.0}, "notes_on_the_results": {"notes": ["Sound, from the elastic constants by VASP's rVV10: in a polycrystal 6.10 km/s lengthwise and 3.61 in shear, from a bulk modulus of 136 GPa, a shear modulus of 89.6 GPa and a density of 6.86 g/cm³. Its acoustic impedance is 41.9 MRayl.", "The three waves' speeds in km/s are 6.09, 3.63 and 3.63 along a. Over all directions they range from 3.60 to 6.11.", "Debye temperature: 486 K, from a mean speed of 4.00 km/s, which is over the single crystal's directions and weights the slowest waves most.", "Cahill's model gives 1.06 W/(m K) at 300 K for the conductivity that its lattice would have as a glass, which is roughly the least that it could have.", "Slack's formula gives 32 W/(m K) at 300 K, for 5 atoms in the primitive cell and a Grüneisen parameter of 1.41, which is only guessed from Poisson's ratio, 0.23. No scattering of phonons was calculated."]}, "run_times": {"this_calculation": ["The learned potential PET-OMat, finite-difference Hessian to precondition DFT's relaxation, 2 runs (5 atoms): 1 s each on 4 vCPUs (AMD EPYC).", "VASP, rVV10 relaxation in a fixed cell for the elastic constants, 2 runs (5 atoms, 16×16×16 k-mesh, 1 step): 3.3 to 3.7 min each on 16 vCPUs (AMD EPYC).", "Together these used 1.9 vCPU-hours."]}}